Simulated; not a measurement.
{"formula": "CsBaHgBr5", "space_group": "C2/c", "property": "Bader charges", "method": {"name": "r²SCAN+rVV10, with Bader's analysis of the density", "program": "our DFT code", "known_error": "In our tests on over 100 crystals, our DFT code's and VASP's mean charges of an element differed by 0.01 e in the median, and by about 0.3 e at most, in perchlorates, where our DFT code's match a calculation with all the electrons."}, "notes": ["Sites are numbered by element in the order of the structure's list, and are given only where an element's atoms differ by 0.05 e or more.", "A Bader charge is not an oxidation state: in a salt it's usually smaller, and in an alloy it also counts how the atoms share the space.", "Our own script averages the atoms' charges, and gives any maximum of the density on a bond between two like atoms of a non-metal or metalloid to those atoms.", "The values leave out spin–orbit coupling.", "The remaining notes are on the crystal's structure and ground state.", "The gap of a halide in r²SCAN+rVV10 is typically 25 to 35% too narrow, by our tests.", "With spin–orbit coupling a gap in r²SCAN+rVV10 is usually too narrow, so it needn't be nearer the real one than the gap without."], "structure": {"cell": {"a": 9.903, "b": 13.64, "c": 10.738, "beta": 112.03}, "sites": [["Cs", "4e", 0, 0.3611, 0.25], ["Ba", "4a", 0, 0, 0], ["Hg", "4e", 0, 0.6829, 0.25], ["Br", "4e", 0, 0.1081, 0.25], ["Br", "8f", 0.1274, 0.2154, 0.617], ["Br", "8f", 0.171, 0.4268, 0.9553]], "relaxed_in": "r²SCAN+rVV10", "starting_structure": "a calculated one from the Alexandria database"}, "values": {"mean_charges_e": {"Cs": 0.86, "Ba": 1.57, "Hg": 0.72, "Br": -0.63}, "charges_of_unlike_sites_e": {"Br1": -0.78, "Br2": -0.58, "Br3": -0.6}, "mean_basin_volumes_Å3": {"Cs": 40.6, "Ba": 28.8, "Hg": 26.8, "Br": 44.8}}, "ground_state": {"method": "r²SCAN+rVV10", "program": "our DFT code", "energy_above_hull_meV_per_atom": 105, "magnetic_order": "none"}, "notes_on_the_results": {"notes": ["The basins leave out 5% of the cell, where the density is under 0.001 electrons per bohr³."]}, "run_times": {"this_property": ["Our DFT code, r²SCAN+rVV10 single point with Bader charges (16 atoms, 63 k-points): 20 s on 16 vCPUs (Intel Xeon)."]}}